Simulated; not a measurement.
{"series": "Guests in place of Si at the Σ3 (111) twin boundary of CoSi (B20)", "what_changes": "the guest", "about": "These values are gathered from the members' own records, and the series may have further members that aren't given here. A pair of members is compared in the methods that have both. The methods disagree on it if two put it in opposite orders, each by more than any stated margin, and it's otherwise too close to tell if one is within that margin. Signs are counted likewise. A percentage is null where the mean size is within the margin. Agreement between methods doesn't show that they're right.", "quantities": [{"quantity": "segregation energy, in eV: the guest's lowest form at the boundary less its lowest in the bulk, so negative where it's bound", "methods_and_checks": ["A guest is kept to its named sort of site, in the bulk too, though it may prefer another. In our tests on 6 cases in conducting compounds, twice the area moved the lowest segregation energy by 0.03 eV on average (3% of the mean size, and at most 0.05 eV), and the change in the work of separation by 0.02 eV on average (2% of the mean size, and at most 0.03 eV). Harder searches on other potentials found a form over 0.05 eV lower, in the bulk or at the boundary, in 1 of 20 random cases, and on the faces in 1 of 20. The wider cells were of NiAl, RuAl and TiN, the searches were in those, ZrN and TaN, and neither had a silicide or an antisite. Too few measurements could be compared to pass or fail our segregation energies in conducting compounds. Against the only one, a loosely measured free energy in NiAl, r²SCAN bound the guest too strongly, by 438% of the measured size."], "members": [{"member": "B in place of Si"}, {"member": "C in place of Si"}, {"member": "Al in place of Si"}, {"member": "P in place of Si"}, {"member": "S in place of Si"}, {"member": "Cl in place of Si"}, {"member": "Mn in place of Si"}, {"member": "Co in place of Si"}, {"member": "Cu in place of Si"}, {"member": "As in place of Si"}, {"member": "Sb in place of Si"}]}, {"quantity": "change in the ideal work of separation, in eV for each guest, when the boundary is parted into two free faces, with the guest in its lowest form on or just under either face", "methods_and_checks": ["A guest is kept to its named sort of site, in the bulk too, though it may prefer another. In our tests on 6 cases in conducting compounds, twice the area moved the lowest segregation energy by 0.03 eV on average (3% of the mean size, and at most 0.05 eV), and the change in the work of separation by 0.02 eV on average (2% of the mean size, and at most 0.03 eV). Harder searches on other potentials found a form over 0.05 eV lower, in the bulk or at the boundary, in 1 of 20 random cases, and on the faces in 1 of 20. The wider cells were of NiAl, RuAl and TiN, the searches were in those, ZrN and TaN, and neither had a silicide or an antisite. Too few measurements could be compared to pass or fail our changes to cohesion in conducting compounds. r²SCAN had the right sign for 0 of 2 guests that mechanical tests find to strengthen NiAl's boundaries, or for 2 of 2 with the guest left where the cut finds it. No other compound was checked."], "members": [{"member": "B in place of Si"}, {"member": "C in place of Si"}, {"member": "Al in place of Si"}, {"member": "S in place of Si"}, {"member": "Cl in place of Si"}, {"member": "Mn in place of Si"}, {"member": "Co in place of Si"}, {"member": "Cu in place of Si"}, {"member": "As in place of Si"}, {"member": "Sb in place of Si"}]}]}